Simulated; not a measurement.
{"formula": "La2Ti2SiO9", "space_group": "C2/m", "property": "point defect", "of": {"defect": "La vacancy", "site": ["La", "4i", 0.1057, 0, 0.6947]}, "method": {"name": "r²SCAN supercell at one k-point, searched from several starting structures in PBEsol, corrected for its size, and set against HSE06's band edges", "program": "VASP 6.6.1, with our DFT code for the band edges and the permittivity, and pydefect 0.10.1 for the correction", "known_error": "This sort of defect wasn't checked systematically, but donors' levels deeper than 0.1 eV were 0.4 eV from measured ones on average, and anion vacancies' 0.6 eV, and localised holes were up to 0.8 eV too deep; formation energies were 0.5 eV off for Schottky and Frenkel pairs, nearly all in halides, and a like calculation of neutral oxygen vacancies was 0.8 eV off."}, "notes": ["At a charge of −1 or above, the vacancy's holes can bond the anions around it in many ways. So further starting structures brought those anions together, or moved one towards the empty site. The most promising new structures, if any, were also relaxed in r²SCAN, and count where it finds them clearly lower. A still lower one isn't ruled out.", "The remaining notes are on the crystal's structure and ground state.", "In a wide-gap oxide of Ti, V, Nb, Ta, Mo or W, the gap in r²SCAN is typically 0 to 15% below the measured edge of absorption, by our tests."], "caution": "Some of these results are doubtful; see the notes after them.", "structure": {"cell": {"a": 17.025, "b": 5.744, "c": 7.66, "beta": 111.09}, "sites": [["La", "4i", 0.1057, 0, 0.6947], ["La", "4i", 0.2114, 0, 0.3042], ["Ti", "4g", 0, 0.2412, 0], ["Ti", "4i", 0.4187, 0, 0.5523], ["Si", "4i", 0.3382, 0, 0.0208], ["O", "4h", 0, 0.2783, 0.5], ["O", "4i", 0.0242, 0, 0.1779], ["O", "4i", 0.2451, 0, 0.8695], ["O", "4i", 0.3463, 0, 0.2368], ["O", "4i", 0.4726, 0, 0.814], ["O", "8j", 0.1169, 0.2576, 0.0126], ["O", "8j", 0.1605, 0.2604, 0.4819]], "relaxed_in": "r²SCAN", "starting_structure": "a measured one from the Crystallography Open Database"}, "values": {"host_band_gap_eV": 4.25, "stable_charges": [2, -1, -2, -3], "transition_levels": [{"charges": "+2/-1", "above_valence_band_eV": 1.51, "below_conduction_band_eV": 2.74}, {"charges": "-1/-2", "above_valence_band_eV": 1.55, "below_conduction_band_eV": 2.7}, {"charges": "-2/-3", "above_valence_band_eV": 1.67, "below_conduction_band_eV": 2.58, "kind": "hole localised at the defect"}], "formation_energy_with_fermi_level_at_valence_band_top_eV": {"+2": 2.01, "+1": 3.64, "0": 5.15, "-1": 6.55, "-2": 8.1, "-3": 9.77}, "formation_energy_with_fermi_level_in_mid_gap_eV": 3.39, "growth_for_these_energies": {"favours_the_defect": "most", "chemical_potentials_from_elements_at_0_K_eV": {"La": -8.5}, "in_equilibrium_with": ["O₂ gas at 1000 K and 1 bar", "solid SiO₂ from the Materials Project", "solid TiO₂ from the Materials Project"]}, "opposite_growth": {"chemical_potentials_from_elements_at_0_K_eV": {"La": -3.52}, "in_equilibrium_with": ["solid La₂Si₂O₇ from the Materials Project", "solid La₂Ti₂O₇ from the Materials Project", "solid La₄Ti₉Si₄O₃₀ from the Materials Project"], "adds_to_formation_energy_eV": 4.98}, "unpaired_electrons": {"+2": 1, "-1": 0, "-2": 1, "-3": 0}, "capture_of_a_carrier": {"charge_before": -2, "captures": "electron", "zero_phonon_line_eV": 2.58, "relaxation_energy_eV": 1.12, "mean_phonon_energy_meV": 73, "huang_rhys_factor": null, "classical_barrier_to_nonradiative_capture_eV": 0.48, "emission_peak_if_radiative_eV": 1.46, "emission_width_at_300_K_eV": 0.71}}, "ground_state": {"method": "r²SCAN", "program": "our DFT code", "energy_above_hull_meV_per_atom": 0, "magnetic_order": "none"}, "notes_on_the_results": {"notes": ["Charges from +3 to −3 were calculated, in a supercell of 84 atoms whose images lie 9.6 Å apart. There, at one mean-value k-point, away from Γ, VASP relaxed 51 defect structures with PBEsol, and then, with r²SCAN, the best at each charge that the defect held. A relaxation stops, often at its first step in the second functional, once it is predicted to gain under 4 meV more in the first or 8 meV in the second, and that gain is counted. One that runs out of steps may have up to 50 meV left. The size correction (after Kumagai and Oba) uses a static permittivity of 26 to 40 by axis. Of two sites it is on the one that is lowest at a charge of −3, by 0.27 eV in PBEsol. Its other charges were started only there, and on another site its levels may differ.", "Aligned by the mean electrostatic potential, HSE06's valence-band top lies 0.67 eV below r²SCAN's, and its conduction-band bottom 0.51 eV above r²SCAN's, whose gap is 3.07 eV with the supercell's settings. Unless it is said below, a deep level stays put while those edges move, so its depth changes by that edge's shift.", "The level (+2/−1) takes more than one electron at once (negative U), and there the charge +1 lies 0.12 eV higher and 0 lies 0.12 eV higher. At the level (−2/−3) the hole is localised on a single O (one with 2 La and 1 Si neighbours). Its energy is taken from the orbital that it empties, in the distorted cell with that orbital filled, since r²SCAN would spread it out, and moves with the valence-band top from r²SCAN to HSE06.", "At a charge of −3, its 6 nearest O (at first 2.27 to 2.72 Å away) move by 0.1 to 0.4 Å outwards. At a charge of −1, its 6 nearest O (at first 2.27 to 2.72 Å away) move by 0.1 to 0.9 Å outwards, and two O have formed a bond of 1.48 Å. At a charge of +2, with one unpaired electron and 95% of the atoms' spin on three O, one O atom nearby moves 2.4 Å, into the empty site, and then has 2 O at 1.36 Å. At a charge of −2 the defect has the localised hole. 81% of its orbital is on one O, with 7% on another O nearby. The first O's bond to Si, of 1.59 Å, lengthens by 0.06 Å, and its 2 bonds to La, of 2.54 to 3.39 Å, change by between −0.14 and +0.78 Å. The O moves 0.61 Å relative to those neighbours.", "At a charge of −2 the defect can capture an electron from the conduction-band bottom, which frees 2.58 eV. The atoms then move, by 4.8 amu^½ Å in mass-weighted distance, and give 1.12 eV to phonons, so the emission peaks at 1.46 eV. Of that relaxation, 0.36 eV is the correction for the cell's size, mostly for the ions' polarisation beyond it. The motion and its forces are only those within the cell. By the forces that set off that motion, the phonons' mean energy is 73 meV, and so the Huang–Rhys factor is 15. That makes the band 0.67 eV wide at half its height in the cold, and 0.71 eV at 300 K. The two states' parabolas cross 0.48 eV up, which is the classical barrier to capture without light. Any error in HSE06's gap passes into these energies. Stiff modes rule the phonons' mean energy, and far softer ones the atoms' motion, so that Huang–Rhys factor can't be trusted. The electron is taken from its band's edge, though by this method it first traps itself in this crystal, by 0.62 eV, which would lower the zero-phonon line by as much. In our tests in GaN, this method's emission peaks were 0.15 to 0.9 eV too low.", "These further numbers aren't settled. A state at a charge of +3 isn't counted, since this method can't put a further, loosely held hole on the same footing as the trapped first one. If it is counted, then by r²SCAN's own states, at +3, +2, +1, 0, −1 and −3, without the trapped one, (+3/+2) lies 0.25 eV above the valence-band top.", "By this method a hole also traps itself in the perfect crystal, by 0.75 eV, so no more than the rest of its depth binds it to the defect.", "O₂ is taken as no richer than at 1000 K and 1 bar, and all else is at 0 K. With the Fermi level less than 1.00 eV below the conduction-band bottom its energy is below zero, so it would form until it had pushed the Fermi level back.", "The size correction reaches 1.6 eV, so the energy at a charge of −3 is less sure. The charge −2 is stable by only 0.06 eV, which is within this method's error, so it may not be stable at all. Only the nearest neighbours are listed, so longer bonds may be left out. In such a compound of Ti, HSE06's gap may be too wide as well as too narrow, and the levels' depths err with it. The edges' error also passes into the formation energies of charged states, and of those with a shallow or localised carrier."]}, "run_times": {"this_property": ["Our DFT code, r²SCAN single point (28 atoms, 36 k-points): 7 s on 16 vCPUs (AMD EPYC).", "Our DFT code, HSE06 single point with band energies (28 atoms, 16 k-points, bands at 2 k-points): 2.2 min on 16 vCPUs (AMD EPYC).", "Our DFT code, r²SCAN single point with band energies (28 atoms, 60 k-points, bands at 4 k-points): 20 s on 4 vCPUs (AMD EPYC 9R45).", "Our DFT code, r²SCAN DFPT Γ-point phonons, permittivity and Born charges with their ground state (28 atoms, 36 k-points, further k-points of its own for the field's response): 93 s on 16 vCPUs (AMD EPYC).", "pydefect, finite-size charge corrections, 62 runs: 2 to 6 s each on 4 vCPUs, summing to 2.4 min.", "Its runs, timed or not, include those on the perfect crystal, and any on an element, but not those behind its hull of competing phases."]}}